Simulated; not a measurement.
{"formula": "CdSnF6", "space_group": "R-3", "property": "point defect", "of": {"defect": "interstitial Cd"}, "method": {"name": "HSE06 supercell at one k-point, with the atoms held where r²SCAN left them after a search in PBEsol, and corrected for its size", "program": "VASP 6.6.1, with our DFT code for the band gap and the permittivities, and pydefect 0.10.1 for the correction"}, "notes": ["Charges from +2 to 0 were calculated, in a supercell of 48 atoms whose images lie 9.5 Å apart. There, at one mean-value k-point, away from Γ, VASP relaxed seven defect structures with PBEsol, and then, with r²SCAN, the best at each charge that the defect held. A relaxation stops, often at its first step in the second functional, once it is predicted to gain under 4 meV more in the first or 8 meV in the second, and that gain is counted. One that runs out of steps may have up to 50 meV left. The size correction (after Kumagai and Oba) uses a static permittivity of 5.4 to 6.0 by axis.", "Each charge's spin was chosen at a k-point that splits degenerate levels, and in PBEsol unless another came close there, so a higher one may be the true one. Only its likeliest places were calculated, so a lower one may have been missed. Only the nearest neighbours are listed, so longer bonds may be left out.", "The remaining notes are on the crystal's structure and ground state.", "The gap of a halide in r²SCAN is typically 25 to 35% too narrow, by our tests."], "caution": "Some of these results are doubtful; see the notes after them.", "structure": {"cell": {"a": 5.287, "c": 14.849}, "sites": [["Cd", "3a", 0, 0, 0], ["Sn", "3b", 0, 0, 0.5], ["F", "18f", 0.0158, 0.3109, 0.5775]], "relaxed_in": "r²SCAN", "starting_structure": "a calculated one from the Materials Project"}, "values": {"host_band_gap_eV": 6.25, "stable_charges": [2, 1, 0], "further_charges_may_be_stable": true, "transition_levels": [{"charges": "+2/+1", "above_valence_band_eV": 5.46, "below_conduction_band_eV": 0.8}, {"charges": "+1/0", "above_valence_band_eV": null, "below_conduction_band_eV": null}]}, "ground_state": {"method": "r²SCAN", "program": "our DFT code", "energy_above_hull_meV_per_atom": 0, "magnetic_order": "none"}, "notes_on_the_results": {"notes": ["VASP then ran HSE06 on two of the defect's structures and on the perfect cell, with the atoms held. Those are the states that were stable in r²SCAN or might become so, and the hybrid hasn't tested any other charge. The valence-band top is the perfect cell's highest level, moved by r²SCAN's step from its k-point to the true top, and the gap of 6.3 eV is HSE06's by our DFT code. These values leave out spin–orbit coupling, which hardly changes the ground state's gap.", "As the Fermi level rises through the gap, the defect's charge goes from +2 to +1, then 0. (+2/+1) lies 5.46 eV above the valence-band top and 0.80 eV below the conduction-band bottom. (+1/0) isn't settled: at a charge of 0, a further electron may well be held like the one before it, but this method can't show by how much. It isn't known whether the defect can turn negative.", "Counting from the valence-band top, the study from r²SCAN's energies, in the same gap, has (+2/+1) at 4.34 eV; (+1/0) not settled. That study's energy at a charge of +1 isn't plain r²SCAN's, whose self-interaction tends to spread a carrier. The trapped electron's energy is taken from its orbital, as calculated in the same structure without that carrier. Not all of that study's levels are settled.", "At a charge of +2, it has 6 F at 2.17 to 2.49 Å. At a charge of +1, with one unpaired electron and 47% of the atoms' spin on one Sn, it has 6 F at 2.20 to 2.34 Å.", "With self-interaction taken out, the study in r²SCAN traps an electron 1.92 eV from the conduction-band bottom, at a charge of +1. Methods can differ by half an eV or more on such a carrier, even on one structure.", "HSE06 often makes so wide a gap too narrow, by a few tenths of an eV or, in the widest, by over 2 eV, so levels may lie further from one edge or both than is given, and one just inside the true gap may be missed."], "on_the_method": {"known_error": "This sort of defect wasn't checked systematically, but donors' levels deeper than 0.1 eV were 0.3 eV from measured ones on average, and anion vacancies' 0.5 eV."}}, "run_times": {"this_property": ["Our DFT code, r²SCAN single point (8 atoms, 98 k-points): 4 s on 4 vCPUs (AMD EPYC 9R45).", "Our DFT code, HSE06 single point with band energies (8 atoms, 50 k-points, bands at 1 k-point): 19 s on 16 vCPUs (AMD EPYC).", "Our DFT code, r²SCAN single point with band energies (8 atoms, 196 k-points, bands at 4 k-points): 7 s on 4 vCPUs (Intel Xeon).", "Our DFT code, r²SCAN DFPT Γ-point phonons, permittivity and Born charges with their ground state (8 atoms, 98 k-points, further k-points of its own for the field's response): 18 s on 16 vCPUs (AMD EPYC).", "pydefect, finite-size charge corrections, 16 runs: 2 to 3 s each on 4 vCPUs (AMD EPYC), summing to 44 s.", "Its runs, timed or not, include those on the perfect crystal, and the semilocal search for the defect's structures."]}}